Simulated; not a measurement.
{"formula": "Na2CaVCl6", "space_group": "R3", "property": "band gap", "method": {"name": "HSE06, without phonons or spin–orbit coupling", "program": "dft", "known_error": "In our tests on 44 magnetic insulators of 3d metals, HSE06 missed the measured gap, mostly an edge of absorption, by 0.7 eV on average, and was usually too wide."}, "notes": ["Excitations within a partly filled d shell can absorb light far below this gap.", "Coordinates of k are in the reciprocal axes of the conventional cell.", "The remaining notes are on the crystal's structure and ground state.", "r²SCAN+U can choose the wrong magnetic order, or give one to a crystal that really has none."], "caution": "The crystal's structure or ground state is in some doubt; see the notes after the results.", "structure": {"cell": {"a": 6.808, "c": 18.112}, "sites": [["Na", "3a", 0, 0, 0], ["Na", "3a", 0, 0, 0.4959], ["Ca", "3a", 0, 0, 0.1997], ["V", "3a", 0, 0, 0.6957], ["Cl", "9b", 0.0038, 0.3764, 0.4379], ["Cl", "9b", 0.0515, 0.689, 0.2771]], "relaxed_in": "r²SCAN+U (U = 1 eV on V)", "starting_structure": "a calculated one from the Alexandria database"}, "values": {"band_gap_eV": 4.41, "gap_type": "direct", "valence_top_at": "zone-boundary point k = (0, 0.5, 1)", "conduction_bottom_at": "zone-boundary point k = (0, 0.5, 1)", "least_direct_gap_eV": 4.41, "sizes_of_the_largest_moments_within_atomic_spheres_μB": {"V": 2.54}}, "ground_state": {"method": "r²SCAN+U", "program": "dft", "energy_above_hull_meV_per_atom": 27, "band_gap_eV": 3.3, "magnetic_order": "ferromagnetic", "kind_of_order_is_decided_in_this_method": false}, "notes_on_the_results": {"notes": ["Both edges belong to the majority spin.", "The remaining notes are on the crystal's structure and ground state.", "The magnetic order is undecided, since the lowest states are too close to rank with confidence.", "The gap depends on the order: in r²SCAN+U and on the same k-points, another state, with opposed spins and no net moment, has a gap that is 0.09 eV wider."]}, "run_times": {"this_property": ["HSE06 single point with band energies (10 atoms, 25 k-points, bands at 3 k-points, spin-polarised): 33 s on 16 vCPUs (Intel Xeon)."]}}